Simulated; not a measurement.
{"formula": "C12H10Br2", "space_group": "C2/c", "property": "relaxed structure and formation energy", "method": {"name": "r²SCAN+rVV10", "program": "dft", "known_error": "On molecular and organic crystals with hydrogen in our tests, none with a Hubbard U, it put 14 formation energies 0.1 eV per atom below their measured enthalpies, and made volumes 5% too small, on average. Its competing phases and elements may have used any of our builds. Put on one zero, their energies agreed within 0.13 meV per atom in nine of ten, but about one magnetic run in fifty ended in another state."}, "notes": ["A learned potential took the relaxation's first steps, and DFT finished it. No distortion of lower symmetry was looked for, except any that an order of spins or orbitals brings, so the crystal may be unstable against one.", "The hull is built from a list of measured and predicted phases of these elements, in the same method. Most of those were relaxed by a learned potential and then loosely by DFT, which in a few left the potential's cell as it was.", "The formation energy leaves out zero-point energy, which matters with so much hydrogen.", "The cohesive energy is relative to free atoms, and not to free molecules.", "An organic compound can lie far above the hull and still keep, since its bonds change only over high barriers.", "The groups are judged by their atoms' distances, and leave out bonds to metals.", "A label such as C1 counts that element's sites, in the structure's order.", "The formation energy is relative to graphite, H₂ molecules and solid Br₂.", "Our list of phases has no other structure of this formula, so none was compared.", "In a crystal of molecules, the gap in r²SCAN+rVV10 was typically 35 to 45% narrower than by G₀W₀ in our tests."], "structure": {"cell": {"a": 20.31, "b": 3.919, "c": 12.621, "beta": 95.69}, "sites": [["C", "8f", 0.0648, 0.1491, 0.354], ["C", "8f", 0.1362, 0.1608, 0.3967], ["C", "8f", 0.1585, 0.3021, 0.4935], ["C", "8f", 0.1843, 0.0217, 0.3358], ["C", "8f", 0.2263, 0.3206, 0.5326], ["C", "8f", 0.2495, 0.4713, 0.6306], ["H", "8f", 0.0348, 0.0176, 0.4087], ["H", "8f", 0.0444, 0.4066, 0.3428], ["H", "8f", 0.0594, 0.0185, 0.2774], ["H", "8f", 0.1675, 0.0955, 0.76], ["H", "8f", 0.2146, 0.4159, 0.1797], ["Br", "8f", 0.0943, 0.4837, 0.5789]], "relaxed_in": "r²SCAN+rVV10", "before_relaxation": {"source": "a measured one from the Crystallography Open Database", "space_group": "C2/c", "cell": {"a": 20.543, "b": 4.008, "c": 12.813, "beta": 95.5}, "sites": [["C", "8f", 0.0656, 0.1437, 0.3586], ["C", "8f", 0.1367, 0.1588, 0.3996], ["C", "8f", 0.1592, 0.299, 0.4946], ["C", "8f", 0.1844, 0.022, 0.3387], ["C", "8f", 0.2267, 0.3194, 0.532], ["C", "8f", 0.25, 0.4691, 0.6292], ["H", "8f", 0.0411, 0.0227, 0.4087], ["H", "8f", 0.0482, 0.3707, 0.3496], ["H", "8f", 0.0611, 0.0278, 0.291], ["H", "8f", 0.1704, 0.0794, 0.7734], ["H", "8f", 0.2197, 0.4361, 0.1724], ["Br", "8f", 0.0961, 0.4767, 0.5802]]}}, "values": {"formation_energy_eV_per_atom": -0.03, "energy_above_hull_meV_per_atom": 121, "cohesive_energy_eV_per_atom": 4.98, "band_gap_eV": 3.02, "gap_is_direct": false, "least_direct_gap_eV": 3.08, "density_g_per_cm3": 2.09, "volume_Å3_per_atom": 10.41, "magnetic_order": "none", "covalent_groups_of_non_metals_per_formula_unit": {"C12H10Br2": 1}, "dimensions_of_bonding": 0, "is_polar": false, "nearest_neighbours_Å": {"C–H": 1.08, "C–C": 1.37, "C–Br": 1.91}, "neighbours": {"C1": "3 H at 1.09 Å and 1 C at 1.50 Å", "C2 and C5": "3 C at 1.38 to 1.50 Å", "C3": "2 C at 1.38 and 1.42 Å (124° apart) and 1 Br at 1.91 Å", "C4 and C6": "1 H at 1.08 to 1.09 Å and 2 C at 1.37 to 1.41 Å (C–C–C 121 to 122°)", "H1, H2, H3, H4 and H5": "1 C at 1.08 to 1.09 Å", "Br": "1 C at 1.91 Å"}, "lowest_mixture_of_other_formulas": [{"formula": "CH4", "space_group": "I-43m", "share_of_atoms": 0.417, "formation_energy_eV_per_atom": -0.258, "structure_is_from": "the Materials Project"}, {"formula": "C", "share_of_atoms": 0.417}, {"formula": "HBr", "space_group": "Cmc2_1", "share_of_atoms": 0.167, "formation_energy_eV_per_atom": -0.264, "structure_is_from": "the Materials Project"}], "energy_above_that_mixture_meV_per_atom": 121}, "measured": ["Measured at 133 K: a = 20.543 Å, b = 4.008 Å, c = 12.813 Å and β = 95.50° (Acta Crystallographica E, 2005; COD 2205642). The relaxed volume is 4.8% smaller. In the measured cell, the relaxed fractional coordinates put every atom but H within 0.07 Å of its measured place, and every H within 0.19 Å. A measured place of H is often rough, above all where it was found with X-rays, which hardly see H and put it too near the atom that it is bonded to.", "Measured: volume 10.94 Å³/atom (133 K, diffraction)."], "notes_on_the_results": {"notes": ["The strongest bonds, judged by their lengths, form separate C₁₂H₁₀Br₂ groups, and the shortest contact between those is H–H at 2.41 Å. Between atoms other than H it is C–C at 3.52 Å.", "No moments survive from a start with parallel spins.", "The band gap is indirect, from the zone-boundary point k = (0.5, 0.5, 0) to Γ. The least direct gap lies at Γ. Here k is in the reciprocal axes of the conventional cell."]}, "run_times": {"relaxation_and_ground_state": ["The learned potential PET-MAD, first guess at the structure, which DFT may not use (48 atoms): 19 s on 4 vCPUs (Intel Xeon).", "r²SCAN+rVV10 single point (48 atoms, 20 k-points, spin-polarised): 9 s on 16 vCPUs (AMD EPYC).", "r²SCAN+rVV10 relaxation, 3 runs (48 atoms): from 5 s (20 k-points, 2 steps) to 21 s (20 k-points, 13 steps) on 16 vCPUs (AMD EPYC), summing to 38 s.", "r²SCAN+rVV10 single point with band energies, 3 runs (48 atoms, 20 k-points): from 8 s (bands at 27 k-points) to 15 s (bands at 62 k-points) on 16 vCPUs (AMD EPYC), summing to 32 s.", "Together these used 22 vCPU-minutes."]}}